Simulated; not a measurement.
{"formula": "Cs3Sr2Br7", "space_group": "I4/mmm", "property": "refractive index and optical absorption", "method": {"name": "r²SCAN+rVV10 by independent particles, moved to HSE06's gap, without excitons, local fields, phonons or spin–orbit coupling", "program": "dft", "known_error": "In our tests on 54 crystals with direct gaps over 1.2 eV, it missed the refractive index measured below the gap by 3% on average, while Abbe numbers were about a quarter too high, and absorption near the edge was often only half the measured."}, "notes": ["The onsets rest on HSE06's gap, which is too narrow in such halides, and leave out excitons, which lower a real edge and so take back part of that error. In our tests on five, that gap lay from 1.5 eV under the measured edge of absorption to 0.3 above it.", "The remaining notes are on the crystal's structure and ground state.", "The gap of a halide in r²SCAN+rVV10 is typically 25 to 35% too narrow, by our tests."], "caution": "Some of these results are doubtful; see the notes after them.", "structure": {"cell": {"a": 5.885, "c": 29.588}, "sites": [["Cs", "2a", 0, 0, 0], ["Cs", "4e", 0, 0, 0.1802], ["Sr", "4e", 0, 0, 0.3989], ["Br", "2b", 0, 0, 0.5], ["Br", "4e", 0, 0, 0.2989], ["Br", "8g", 0, 0.5, 0.0953]], "relaxed_in": "r²SCAN+rVV10", "starting_structure": "a calculated one from the Alexandria database"}, "values": {"refractive_index_at_long_wavelengths": 1.66, "electronic_permittivity": 2.75, "refractive_index_at_589_nm": 1.69, "refractive_index_at_589_nm_by_polarisation": {"across c": 1.68, "along c": 1.69}, "birefringence_at_long_wavelengths": 0.007, "birefringence_at_589_nm": 0.007, "abbe_number": 36, "onset_of_direct_absorption_at_1_per_μm_eV": 5.6, "onset_above_band_gap_eV": 0.17, "onset_of_direct_absorption_at_10_per_μm_eV": 6.55, "direct_absorption_at_589_nm_per_μm": 0, "efficiency_of_an_ideal_solar_cell_0.5_μm_thick_by_direct_absorption_percent": 0.0}, "ground_state": {"method": "r²SCAN+rVV10", "program": "dft", "energy_above_hull_meV_per_atom": 41, "magnetic_order": "none"}, "notes_on_the_results": {"notes": ["Every transition is moved up by 0.59 eV, which makes the least direct gap 5.58 eV, as in HSE06. The band gap in HSE06 is 5.43 eV, and without phonons nothing is absorbed between the two.", "The transition across r²SCAN+rVV10's least direct gap, at Γ, is allowed: its Kane energy 2|p|²/m is 5.38 eV, as a mean over polarisations (5.2 across c and 5.8 along c). That is summed over the 3 transitions within about 0.03 eV of the lowest.", "The polarisations' onsets lie close together: their spread, from where one reaches 1 per μm to where all do, is 0.01 eV.", "Up to 13 eV, the mean ε₂, smoothed by 0.1 eV, has peaks of 4.3 at 7.5 eV and 3.6 at 9.2 eV.", "Spin–orbit coupling, which is left out, narrows the band gap by 0.07 eV, and may move the onsets by as much."]}, "run_times": {"this_property": ["HSE06 single point with band energies (12 atoms, 25 k-points, bands at 4 k-points): 29 s on 16 vCPUs (Intel Xeon).", "r²SCAN+rVV10 single point with independent-particle optics (12 atoms, 49 k-points, 143 bands, k·p interpolation between the k-points): 94 s on 4 vCPUs (Intel Xeon).", "r²SCAN+rVV10 single point with independent-particle optics (12 atoms, 49 k-points, 1 k-point for the optics, 55 empty bands): 46 s on 4 vCPUs (Intel Xeon).", "Together these used 17 vCPU-minutes."]}}